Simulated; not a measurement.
{"series": "SiH3SiH2* → SiH3* + SiH2* on CoSi(100)", "what_changes": "the layer that covers the face", "about": "These values are gathered from the members' own records, and the series may have further members that aren't given here. A pair of members is compared in the methods that have both. The methods disagree on it if two put it in opposite orders, each by more than any stated margin, and it's otherwise too close to tell if one is within that margin. Signs are counted likewise. A percentage is null where the mean size is within the margin. Agreement between methods doesn't show that they're right.", "quantities": [{"quantity": "the top above the reactants, in eV", "methods_and_checks": ["Plane-wave PAW DFT. rev-vdW-DF2 made the structures and vibrations, from starts that learned potentials proposed, and r²SCAN+rVV10, optB88-vdW and RPBE are single points on those structures. optB88-vdW is close kin to rev-vdW-DF2, so their agreement shows little. RPBE has no dispersion, so it binds large fragments too weakly, to the slab and to each other. A star marks what is adsorbed. Energies are electronic, with no zero-point energy unless they say so. PET-MAD ran with D3 dispersion. A covered cell keeps its whole layer, and no barrier to getting through that is counted. Against 15 barriers of small molecules on Ru, Rh, Ir and NiAl, derived from measurements (three are those of functionals that match molecular beams, one of them RPBE), the mean absolute error was 0.41 eV (46% of the mean size) in rev-vdW-DF2, 0.50 (55%) in r²SCAN+rVV10, 0.35 (39%) in optB88-vdW and 0.16 (18%) in RPBE. On average rev-vdW-DF2 put the 7 from the gas 0.56 eV (77%) too low, the 5 splittings on the surface 0.29 eV (31%) too low and the 3 recombinations 0.28 eV (22%) too high. In rev-vdW-DF2, 29 differences between them of over 0.2 eV (0.87 on average) were 58% off, and 86% had the right sign. So rev-vdW-DF2 missed our pass mark (0.2 eV and 25%, with differences under 50% off and 85% right in sign). RPBE met it. Trends between faces are barely tested. No measured case had a halogen, a precursor or a large ligand, or was on Mo or a silicide. That check is of clean faces. Among spectators only two values were checked, water's binding among O on Ru and CO's barrier to burning among O on Rh (with 0.44 of a layer, against the measured 0.5), and the mean absolute error was 0.18 eV (20% of the mean size) in rev-vdW-DF2, 0.33 (37%) in r²SCAN+rVV10, 0.18 (21%) in optB88-vdW and 0.27 (30%) in RPBE. These are too few for a pass."], "members": [{"member": "none", "rev-vdW-DF2": 0.36, "r²SCAN+rVV10": 0.31, "optB88-vdW": 0.35, "RPBE": 0.39}, {"member": "Si*, 15 in the cell, or 12.8 a nm²", "rev-vdW-DF2": 0.99, "r²SCAN+rVV10": 0.97, "optB88-vdW": 1.07, "RPBE": 1.11}], "agreement": {"margin": 0.05, "all methods but RPBE": {"on_each_member's_sign": {"agree": 2, "disagree": 0}, "on_each_pair's_order": {"agree": 1, "disagree": 0}}, "all methods": {"on_each_member's_sign": {"agree": 2, "disagree": 0}, "on_each_pair's_order": {"agree": 1, "disagree": 0}}, "r²SCAN+rVV10 against rev-vdW-DF2": {"on_each_member's_sign": {"agree": 2, "disagree": 0}, "on_each_pair's_order": {"agree": 1, "disagree": 0}, "mean_difference": -0.035, "mean_absolute_difference_as_percent_of_the_mean_size": 5.2, "mean_absolute_difference_in_changes_between_members_as_percent_of_their_mean_size": 4.8}, "optB88-vdW against rev-vdW-DF2": {"on_each_member's_sign": {"agree": 2, "disagree": 0}, "on_each_pair's_order": {"agree": 1, "disagree": 0}, "mean_difference": 0.035, "mean_absolute_difference_as_percent_of_the_mean_size": 6.7, "mean_absolute_difference_in_changes_between_members_as_percent_of_their_mean_size": 14.3}, "RPBE against rev-vdW-DF2": {"on_each_member's_sign": {"agree": 2, "disagree": 0}, "on_each_pair's_order": {"agree": 1, "disagree": 0}, "mean_difference": 0.075, "mean_absolute_difference_as_percent_of_the_mean_size": 11.1, "mean_absolute_difference_in_changes_between_members_as_percent_of_their_mean_size": 14.3}}}]}